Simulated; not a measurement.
{"formula": "SrPtO3", "space_group": "Cmcm", "property": "Seebeck coefficient against doping and temperature", "of": {"carriers": "electrons"}, "method": {"name": "Boltzmann equation at a constant relaxation time, on r²SCAN's bands with spin–orbit coupling", "program": "The DFT code and BoltzTraP2 26.3.1", "known_error": "In our only tests with gaps over 1 eV in r²SCAN, on three oxides and TiCoSb, whose gaps reach 2.2 eV, it fell short of all 14 measured coefficients, typically by a third."}, "notes": ["BoltzTraP2 interpolated the bands from 287 k-points that symmetry leaves distinct, and misses further points near the edges by about 1 meV.", "Each mass is that of one parabolic band with as many electrons and the same conductivity or Seebeck coefficient. Those are of the electrons alone, and count the undoped crystal's own among them.", "While one sign of carrier conducts, the coefficient depends on how the relaxation time changes with energy, and not on its length. The second set of values has scattering in proportion to the density of states, which in doped crystals missed measurements by more, nearly always falling short, and sometimes had the wrong sign.", "Doping only moves the Fermi level in the static crystal's bands, which is crude at 10²¹ per cm³. Phonon drag and polarons are left out, and whether the crystal can be so doped or so heated isn't calculated.", "The remaining notes are on the crystal's structure and ground state.", "In our tests on compounds of Rh, Ir, Pd, Pt or Au with oxygen or a halogen, the gap in r²SCAN was typically 30 to 50% narrower than HSE06's, which may itself be too wide."], "caution": "Some of these results are doubtful; see the notes after them.", "values": {"net_doping_per_cm3": [1e+18, 1e+19, 1e+20, 1e+21], "seebeck_coefficient_microvolt_per_K": {"300 K": [-699, -500, -305, -130], "600 K": [-784, -586, -388, -197], "900 K": [-782, -631, -434, -239]}, "seebeck_coefficient_with_scattering_by_density_of_states_microvolt_per_K": {"300 K": [-644, -446, -252, -87], "600 K": [-731, -533, -336, -148], "900 K": [-746, -586, -389, -198]}, "seebeck_coefficient_by_axis_microvolt_per_K": {"a": {"300 K": [-702, -504, -308, -129], "600 K": [-778, -580, -382, -188], "900 K": [-807, -619, -421, -225]}, "b": {"300 K": [-691, -493, -297, -120], "600 K": [-769, -571, -373, -180], "900 K": [-799, -608, -410, -213]}, "c": {"300 K": [-776, -580, -399, -272], "600 K": [-939, -742, -543, -338], "900 K": [-636, -757, -562, -359]}}, "conductivity_over_relaxation_time_1e18_per_ohm_m_s": {"300 K": [0.017, 0.17, 1.7, 16], "600 K": [0.015, 0.15, 1.5, 14], "900 K": [0.013, 0.13, 1.2, 12]}, "conductivity_over_relaxation_time_by_axis_1e18_per_ohm_m_s": {"a": {"300 K": [0.028, 0.28, 2.8, 28], "600 K": [0.025, 0.25, 2.4, 23], "900 K": [0.021, 0.2, 2.0, 19]}, "b": {"300 K": [0.021, 0.21, 2.1, 19], "600 K": [0.017, 0.17, 1.7, 15], "900 K": [0.014, 0.13, 1.3, 12]}, "c": {"300 K": [0.00097, 0.0097, 0.097, 1.4], "600 K": [0.0026, 0.026, 0.26, 3.2], "900 K": [0.0053, 0.043, 0.44, 4.8]}}, "undoped_seebeck_coefficient_microvolt_per_K": {"900 K": -186}, "undoped_seebeck_coefficient_with_scattering_by_density_of_states_microvolt_per_K": {"900 K": -250}, "undoped_seebeck_coefficient_by_axis_microvolt_per_K": {"a": {"900 K": -772}, "b": {"900 K": -842}, "c": {"900 K": 647}}, "undoped_conductivity_over_relaxation_time_1e18_per_ohm_m_s": {"900 K": 0.0041}, "undoped_conductivity_over_relaxation_time_by_axis_1e18_per_ohm_m_s": {"a": {"900 K": 0.0043}, "b": {"900 K": 0.0027}, "c": {"900 K": 0.0052}}, "undoped_carriers_of_each_sign_per_cm3": {"900 K": 1.9e+17}, "fermi_level_above_the_conduction_band_bottom_eV": {"300 K": [-0.15, -0.09, -0.02, 0.06], "600 K": [-0.35, -0.23, -0.11, 0.02], "900 K": [-0.57, -0.4, -0.22, -0.03]}, "conductivity_mass_in_electron_masses": {"300 K": [1.7, 1.7, 1.7, 1.8], "600 K": [1.9, 1.9, 1.9, 2.0], "900 K": [2.3, 2.3, 2.3, 2.4]}, "seebeck_mass_in_electron_masses": {"300 K": [4.9, 4.9, 4.9, 5.0], "600 K": [4.7, 4.7, 4.7, 4.7], "900 K": [4.5, 4.5, 4.5, 4.4]}, "highest_power_factor_over_relaxation_time_1e10_W_per_m_K2_s": {"300 K": 27, "600 K": 54, "900 K": 68}, "doping_at_that_power_factor_per_cm3": {"300 K": 9e+20, "600 K": 1e+21, "900 K": 1e+21}, "seebeck_coefficient_at_that_power_factor_microvolt_per_K": {"300 K": -140, "600 K": -197, "900 K": -239}, "gap_of_these_bands_eV": 1.44}, "structure": {"cell": {"a": 3.206, "b": 10.28, "c": 7.56}, "sites": [["Sr", "4c", 0, 0.2483, 0.25], ["Pt", "4a", 0, 0, 0], ["O", "4c", 0, 0.9275, 0.25], ["O", "8f", 0, 0.3786, 0.5436]], "relaxed_in": "r²SCAN", "starting_structure": "a calculated one from the Open Quantum Materials Database"}, "ground_state": {"method": "r²SCAN", "program": "dft", "energy_above_hull_meV_per_atom": 0, "magnetic_order": "none"}, "notes_on_the_results": {"notes": ["The undoped crystal's own electrons and holes change the coefficient by 10 μV/K or more up to 10¹⁸ per cm³ at 900 K, and the second set's often at heavier doping and lower temperature too. Those values hang on the gap, and on giving electrons and holes the same relaxation time. r²SCAN usually makes a gap too narrow. HSE06 gives these bands a gap of 2.86 eV.", "The bands have a gap of 1.44 eV, against a gap of 1.38 eV without spin–orbit coupling.", "Within 0.3 eV of their bottom, the conduction bands have minima at a point near k = (0.37, 1, 0.29) (2 valleys), at a point near k = (0.37, 1, 0.5) (2 valleys, 0.05 eV higher) and at the zone-boundary point k = (0, 1, 0) (one valley, 0.09 eV higher). Here k is in the reciprocal axes of the conventional cell. Valleys with a barrier of under 15 meV between them count as one.", "The undoped values hang on the gap, and the coefficient above all on the assumption that electrons and holes have the same relaxation time. At 300 and 600 K the gap is too wide for the sums to give them.", "The values without an axis are for grains of all orientations side by side. It can conduct under 5% as well along c as it does at best, so the coefficient there is of little use, and a few carriers of the other sign can set it.", "The highest power factor is sought among the dopings of 10¹⁷ to 10²¹ per cm³ that give the coefficient the carriers' own sign, and leave the Fermi level within 0.5 eV of the gap. At 600 and 900 K it is still rising at one of those limits."]}, "run_times": {"this_property": ["r²SCAN+SOC single point with band energies, 2 runs (10 atoms, 80 k-points): 11 s (bands at 66 k-points) and 26 s (bands at 253 k-points) on 16 vCPUs (AMD EPYC).", "r²SCAN+SOC single point with band energies (10 atoms, 80 k-points, bands at 4 k-points): 17 s on 4 vCPUs (AMD EPYC).", "BoltzTraP2, band interpolation and Boltzmann transport (10 atoms, 7 bands, 287 irreducible k-points): 4 s on 4 vCPUs (Intel Xeon).", "BoltzTraP2, band interpolation and search for valleys (10 atoms, 7 bands, 287 irreducible k-points): 3 s on 4 vCPUs (Intel Xeon).", "Together these used 11 vCPU-minutes."]}}